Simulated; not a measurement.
{"formula": "BaTiF6", "space_group": "R-3m", "property": "point defect", "of": {"defect": "Ba vacancy"}, "method": {"name": "r²SCAN supercell at one k-point, searched from several starting structures in PBEsol, corrected for its size, and set against HSE06's band edges", "program": "VASP 6.6.1, with our DFT code for the band edges and the permittivity, and pydefect 0.10.1 for the correction", "known_error": "This sort of defect wasn't checked systematically, but donors' levels deeper than 0.1 eV were 0.4 eV from measured ones on average, and anion vacancies' 0.6 eV; formation energies were 0.5 eV off for Schottky and Frenkel pairs, nearly all in halides, and a like calculation of neutral oxygen vacancies was 0.8 eV off."}, "notes": ["Charges from +2 to −2 were calculated, in a supercell of 64 atoms whose images lie 9.8 Å apart. There, at one mean-value k-point, away from Γ, VASP relaxed 20 defect structures with PBEsol, and then, with r²SCAN, the best at each charge that the defect held. A relaxation stops, often at its first step in the second functional, once it is predicted to gain under 4 meV more in the first or 8 meV in the second, and that gain is counted. One that runs out of steps may have up to 50 meV left. The size correction (after Kumagai and Oba) uses a static permittivity of 9.7 to 12.2 by axis.", "The remaining notes are on the crystal's structure and ground state.", "The gap of a halide in r²SCAN is typically 25 to 35% too narrow, by our tests."], "caution": "Some of these results are doubtful; see the notes after them.", "structure": {"cell": {"a": 7.408, "c": 7.224}, "sites": [["Ba", "3a", 0, 0, 0], ["Ti", "3b", 0, 0, 0.5], ["F", "18h", 0.1163, 0.8837, 0.6562]], "relaxed_in": "r²SCAN", "starting_structure": "a calculated one from the Materials Project"}, "values": {"stable_charges": null, "transition_levels": null, "formation_energy_with_fermi_level_at_valence_band_top_eV": null, "formation_energy_with_fermi_level_in_mid_gap_eV": null}, "ground_state": {"method": "r²SCAN", "program": "our DFT code", "energy_above_hull_meV_per_atom": 0, "magnetic_order": "none"}, "notes_on_the_results": {"notes": ["The band edges are HSE06's, by our DFT code, 6.7 eV apart. Aligned by the mean electrostatic potential, HSE06's valence-band top lies 1.05 eV below r²SCAN's, and its conduction-band bottom 0.65 eV above r²SCAN's, whose gap is 5.01 eV with the supercell's settings. Unless it is said below, a deep level stays put while those edges move, so its depth changes by that edge's shift.", "The defect's levels aren't settled, since at a charge of 0 the whole cell rearranged. Started from the same rearrangement, the perfect supercell gains nothing that matters in PBEsol, so the rearrangement is the defect's own, and reaches too far for this cell.", "The study goes on without counting those runs of the defect, so none of the numbers below is settled. As the Fermi level rises through the gap, the defect's charge goes from 0 to −1, then −2. (0/−1) isn't settled: at a charge of 0, a state that holds its hole may be missing. (−1/−2) lies 2.21 eV above the valence-band top and 4.51 eV below the conduction-band bottom: its hole traps itself on a single F (one with 1 Ba and 1 Ti neighbours). That comes from the closed shell's own orbital, counted from the band edge, which avoids the self-interaction that spreads such a carrier. This level moves with that edge, so HSE06's shift is no part of its depth. It isn't known whether the defect can turn positive.", "At a charge of −2, its 12 nearest F (at first 2.79 to 2.90 Å away) move about 0.15 Å outwards. At a charge of −1 the defect has the trapped hole. 93% of its orbital is on one F. The F's bond to Ti, of 1.83 Å, lengthens by 0.49 Å, and its bond to Ba, of 2.78 Å, lengthens by 0.48 Å. The angle between those two bonds closes from 100° to 84°.", "Formation energy, not settled: 0.04 eV with the Fermi level in mid-gap (4.32 eV or less at the valence-band top and −6.67 eV at the conduction-band bottom), under the conditions of growth that favour the defect most, with a chemical potential, counted from the element at 0 K, of −11.49 eV for Ba, in equilibrium with F₂ gas at 1000 K and 1 bar and solid TiF₄ from the Materials Project. Under the conditions that favour it least, it costs 7.64 eV more. Where the energy is below zero, the defect would form until it had moved the Fermi level.", "At a charge of −1 the defect can capture an electron from the conduction-band bottom, which frees 4.51 eV. Its luminescence isn't settled, since its levels aren't, so these numbers are only for information. The atoms then move, by 4.5 amu^½ Å in mass-weighted distance, and give 2.65 eV to phonons, so the emission peaks at 1.85 eV. Of that relaxation, 0.61 eV is the correction for the cell's size, mostly for the ions' polarisation beyond it. The motion and its forces are only those within the cell. By the forces that set off that motion, the phonons' mean energy is 41 meV, and so the Huang–Rhys factor is 65. That makes the band 0.77 eV wide at half its height in the cold, and 0.95 eV at 300 K. The two states' parabolas cross 0.32 eV up, which is the classical barrier to capture without light. Any error in HSE06's gap passes into these energies.", "At a charge of +2 and 0 at least one starting structure didn't settle, or rearranged the whole cell, and is left out. At a charge of 0 or above, the vacancy's holes can bond the anions around it in many ways. So further starting structures brought those anions together, or moved one towards the empty site. The most promising new structures, if any, were also relaxed in r²SCAN, and count where it finds them clearly lower. A still lower one isn't ruled out.", "These further numbers aren't settled. Another state at a charge of 0 isn't counted, since the whole cell rearranged. If it is counted, then by r²SCAN's own states, at 0 and −2, without the trapped one, (0/−2) lies 1.22 eV above the valence-band top."]}, "run_times": {"this_property": ["Our DFT code, r²SCAN single point (8 atoms, 100 k-points): 6 s on 4 vCPUs (AMD EPYC).", "Our DFT code, HSE06 single point with band energies (8 atoms, 54 k-points, bands at 1 k-point): 15 s on 16 vCPUs (AMD EPYC).", "Our DFT code, r²SCAN single point with band energies (8 atoms, 160 k-points, bands at 4 k-points): 6 s on 4 vCPUs (AMD EPYC).", "Our DFT code, r²SCAN DFPT Γ-point phonons, permittivity and Born charges with their ground state (8 atoms, 100 k-points, further k-points of its own for the field's response): 16 s on 16 vCPUs (AMD EPYC).", "pydefect, finite-size charge corrections, 20 runs: 2 to 3 s each on 4 vCPUs, summing to 47 s.", "Its runs, timed or not, include those on the perfect crystal, and any on an element, but not those behind its hull of competing phases."]}}